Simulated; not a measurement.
{"formula": "Cr23C6", "space_group": "Fm-3m", "property": "optical response and colour of a metal", "method": {"name": "r²SCAN", "program": "dft", "known_error": "In our tests on 21 metals, its reflectance near 633 nm missed the measured one by 4 percentage points in the median, but by 19 to 28 in copper, TiN and AuAl₂, and in an earlier test by 38 in VN."}, "notes": ["The spectrum is that of independent particles, without local fields or spin–orbit coupling. The free electrons' damping isn't calculated, but taken as 0.1 eV. The transitions between bands are smeared by 0.1 eV, and their lifetimes, which would smooth peaks and dips, are left out.", "A reflectance is a flat surface's at normal incidence, and the colour is that of its mirror reflection in daylight. They and ε are means over polarisations. The film is free-standing and has that mean ε, and the sunlight is AM1.5G. The sphere is far smaller than the wavelength, and a value for a range is a mean over photon energy.", "These are the figures of the magnetic order that is given, and can change much with that order. The plasma energy and colour can be far off if the moments are false. Its magnetic order, with its orbitals, has less symmetry than the structure, and so adds to any difference between polarisations. Domains, or warmth, would average that part out.", "The lowest plasmon is taken as the first energy at which ε₁ rises through zero with an ε₂ under 2, or under 5 if that zero is sharp. The strongest peak of energy loss can lie far higher. Over 8 eV ε₁ often grazes zero, so the plasmon can be many eV wide, and another zero could have counted. Its energy hasn't been tested against measurement.", "The remaining notes are on the crystal's structure and ground state.", "r²SCAN puts the magnetic metals Cr, Fe and Co too low in energy beside many of their compounds, so one that has been made can seem unstable, most of all where that element is among its competing phases.", "r²SCAN can give a metal moments that are too large, or that the real one lacks, and can choose the wrong order."], "caution": "The crystal's structure or ground state is in some doubt; see the notes after the results.", "structure": {"cell": {"a": 10.715}, "sites": [["Cr", "4a", 0, 0, 0], ["Cr", "8c", 0.25, 0.25, 0.25], ["Cr", "32f", 0.3824, 0.3824, 0.3824], ["Cr", "48h", 0, 0.17, 0.17], ["C", "24e", 0.2733, 0, 0]], "relaxed_in": "r²SCAN", "starting_structure": "a measured one from the Crystallography Open Database"}, "values": {"unscreened_plasma_energy_of_free_electrons_eV": 0.96, "least_unscreened_plasma_energy_over_polarisations_eV": 0.79, "polarisation_of_plasmon_and_onset": "in the direction in which the crystal conducts best", "lowest_plasmon_eV": 13.03, "interband_onset_eV": null, "reflectance_percent": {"450 nm": 57, "550 nm": 57, "633 nm": 57, "650 nm": 57}, "permittivity_at_633_nm": {"ε1": 8.9, "ε2": 30}, "interband_ε2": {"0.5 eV": 66, "0.75 eV": 55, "1 eV": 45, "1.25 eV": 39, "1.5 eV": 34, "2 eV": 30, "3 eV": 25, "5 eV": 10}, "colour_CIELAB": {"L*": 80, "a*": 0, "b*": -1, "C*": 1}, "sunlight_absorbed_by_an_opaque_piece_percent": 41, "daylight_through_a_10_nm_film_percent": 14, "absorption_of_a_small_sphere_in_water_um2_per_um3": {"400 to 700 nm": 8.7, "700 to 1350 nm": 3.3}, "mean_interband_ε2_from_800_to_2500_nm": 47}, "ground_state": {"method": "r²SCAN", "program": "dft", "energy_above_hull_meV_per_atom": 95, "magnetic_order": "ferrimagnetic", "kind_of_order_is_decided_in_this_method": false}, "notes_on_the_results": {"notes": ["The free electrons' plasma energy is 0.96 eV (1.2 at 45° from a, 0.9 at 12° from c and 0.8 at 45° from a). The plasmon is given for light polarised in the direction in which the crystal conducts best. With the transitions between bands, the lowest plasmon lies at 13.03 eV, where that polarisation's ε₁ rises through zero and ε₂, with the free electrons' part, is 1.9.", "For light polarised in the direction in which the crystal conducts best, the ε₂ of the transitions between bands is already over 1 at 0.3 eV, the lowest energy that is looked at, so no onset is given. A clear window, in which it stays under 1 just above the plasmon, is looked for only where the plasmon lies under 5 eV.", "The absorption of a small sphere of it in water has no strong, clear peak between 0.5 and 5 eV, but rises to 51 μm² per μm³ by 5 eV. The sphere's plasmon needs ε₁ near −3.5 and a small ε₂.", "The remaining notes are on the crystal's structure and ground state.", "The magnetic order is undecided, since most of the net moment is that of Cr spins, alone or in chains or layers, on which the other spins' couplings largely cancel, and no order was obtained that differs only in that these alternate.", "In its magnetic order, a distortion strains the crystal by up to 0.3% and shifts atoms by up to 0.07 Å, which is averaged out in the structure that is given."]}, "run_times": {"this_property": ["r²SCAN single point with independent-particle optics (29 atoms, 7×7×7 k-mesh, 217 empty bands, spin-polarised): 4.0 h on 32 vCPUs (AMD EPYC)."]}}